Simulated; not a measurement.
{"formula": "Hf4GeAs", "space_group": "P4/mcc", "property": "electric field gradients and quadrupole couplings", "method": {"name": "r²SCAN", "program": "dft", "known_error": "In our tests on 74 crystals, 83 quadrupole couplings of various elements lay typically 10% from the measured ones, and within 25% four times in five, though small ones can be far off."}, "notes": ["The gradients are for atoms at rest. Vzz is the tensor's principal value of largest size. A coupling is the size of eQVzz/h, for the isotope's tabulated quadrupole moment Q (Stone, IAEA, INDC(NDS)-0833, 2021).", "Spin–orbit coupling is left out, which can move the gradients at and beside Hf. In our tests it moved some heavy elements' by next to nothing, and Bi's in Bi₂Se₃ by over half."], "caution": "Some of these results are doubtful; see the notes after them.", "structure": {"cell": {"a": 6.53, "c": 5.368}, "sites": [["Hf", "8m", 0.1564, 0.3434, 0], ["Ge", "2a", 0, 0, 0.25], ["As", "2c", 0.5, 0.5, 0.25]], "relaxed_in": "r²SCAN", "starting_structure": "a calculated one from the Alexandria database"}, "values": {"sites": {"Hf": {"Vzz_1e21_V_per_m2": 7.27, "asymmetry": 0.92, "isotope": "177Hf", "quadrupole_coupling_size_MHz": 593, "highest_NQR_line_MHz": 115}, "Ge": {"Vzz_1e21_V_per_m2": 12.5, "asymmetry": 0.0, "isotope": "73Ge", "quadrupole_coupling_size_MHz": 59.4, "highest_NQR_line_MHz": 9.9}, "As": {"Vzz_1e21_V_per_m2": 16.3, "asymmetry": 0.0, "Vzz_axis": "along c (towards a neighbouring As)", "isotope": "75As", "quadrupole_coupling_size_MHz": 122, "highest_NQR_line_MHz": 61.1}}}, "ground_state": {"method": "r²SCAN", "program": "dft", "energy_above_hull_meV_per_atom": 19, "magnetic_order": "none"}, "notes_on_the_results": {"notes": ["By Löwdin's projections, As's p orbital along the axis of Vzz holds 1.05 electrons, and the two across it 1.31 each on average. These counts move charge from anions to cations, so they compare only between sites with like neighbours, and to about 0.03 electron. In our tests such counts followed large changes of a gradient, but not always those of about 10%.", "At Hf and Ge, a coarser mesh of k-points may change the gradient by up to a quarter, or by 0.04 × 10²¹ V/m² where it is small.", "Where the asymmetry is near 1, Vzz's sign and axis say little."]}, "run_times": {"this_property": ["r²SCAN single point with electric field gradients (12 atoms, 784 k-points): 27 s on 16 vCPUs (Intel Xeon).", "r²SCAN single point with electric field gradients (12 atoms, 384 k-points): 28 s on 4 vCPUs (Intel Xeon).", "r²SCAN single point (12 atoms, 384 k-points): 40 s on 4 vCPUs (Intel Xeon).", "Together these used 12 vCPU-minutes."]}}